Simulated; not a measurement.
{"formula": "Y2Co3Ru", "space_group": "R-3m", "property": "orbital make-up of the electronic states", "method": {"name": "r²SCAN, with Löwdin's projections of the states", "program": "our DFT code", "known_error": "In our tests on 61 crystals, our DFT code and VASP agreed within 0.05 eV on a centre and 1 point on a share nine times in ten, but another choice of orbitals often changes a share by 10 to 60% of itself, and typically moves a centre by 0.1 eV, or by 0.3 for an early metal's d and 0.7 for a metal's p."}, "notes": ["Our DFT code projects the states on free atoms' orbitals, made orthogonal by Löwdin's method, and our own script averages over energy, so counts and shares are approximate.", "A shell's centre is the mean energy of the middle 80% of its filled states, over all its element's atoms, and its marks are the means around their 10% and 90% points. Its count includes its share of the bonds, so a formally empty shell has one too.", "Energies are from the Fermi level, and states are counted down to −12 eV, or −17 for Y 4d. A shell may have gaps between its marks, so its centre is a mean and needn't be a level. Weight in a distant band can pull a mark far out, and the centre too.", "Densities of states are of both spins, and are converged to about 5%, except beside narrow peaks and in dips. Those at the Fermi level are averaged over about 0.1 eV, so beside a steep edge they take in its tail.", "The rest of the states lies in shells that aren't named, such as most elements' outer s, or in no orbital, as between the atoms. Most metals' empty p shells aren't projected on, so their neighbours' counts and shares take in part of that weight.", "The d shell of Y is wide enough to take in part of the neighbours' states, so its weight in the filled states and at the Fermi level can be too high.", "The remaining notes are on the crystal's structure and ground state.", "r²SCAN puts the magnetic metals Cr, Fe and Co too low in energy beside many of their compounds, so one that has been made can seem unstable, most of all where that element is among its competing phases.", "r²SCAN can give a metal moments that are too large, or that the real one lacks, and can choose the wrong order."], "caution": "The crystal's structure or ground state is in some doubt; see the notes after the results.", "structure": {"cell": {"a": 5.202, "c": 12.482}, "sites": [["Y", "6c", 0, 0, 0.3732], ["Co", "9d", 0.5, 0, 0.5], ["Ru", "3a", 0, 0, 0]], "relaxed_in": "r²SCAN", "starting_structure": "a calculated one from the Alexandria database"}, "values": {"filled_shells": {"Y 4d": {"electrons_per_atom": 2.3, "centre_eV": -2.3, "lower_mark_eV": -4.4, "upper_mark_eV": -0.5}, "Co 3d": {"electrons_per_atom": 7.7, "centre_eV": -2.28, "lower_mark_eV": -3.8, "upper_mark_eV": -0.7}, "Ru 4d": {"electrons_per_atom": 7.4, "centre_eV": -2.48, "lower_mark_eV": -4.2, "upper_mark_eV": -1.0}}, "states_at_the_fermi_level_per_eV_per_atom": 0.51, "mean_states_per_eV_per_atom_in_ranges_from_the_fermi_level": {"−1.5 to 0 eV": 1.2, "−0.3 to 0 eV": 0.91, "0 to 0.3 eV": 0.47, "0 to 1.5 eV": 0.91}, "shares_at_the_fermi_level_percent": {"Co 3d": 57, "Y 4d": 18, "Ru 4d": 12, "the rest": 14}, "states_at_the_fermi_level_per_eV_per_atom_of_its_element": {"Y 4d": 0.27, "Co 3d": 0.59, "Ru 4d": 0.36}}, "ground_state": {"method": "r²SCAN", "program": "our DFT code", "energy_above_hull_meV_per_atom": 22, "magnetic_order": "ferromagnetic"}, "notes_on_the_results": {"notes": ["Within 1.5 eV of the Fermi level the density of states, per eV and atom and averaged over about 0.1 eV, is highest (1.83) at −1.25 eV. Within 1.5 eV of the Fermi level it is lowest (0.46) at +0.10 eV.", "The remaining notes are on the crystal's structure and ground state.", "The search of magnetic orders also led to another form, with space group C2/m and 16.33 Å³ per atom, which is 4 meV per atom lower.", "The ground state leaves out spin–orbit coupling, which is strong on Ru, and can change or remove the moments, and with them the order and any gap."]}, "run_times": {"this_property": ["Our DFT code, r²SCAN single point with density of states (6 atoms, 9×9×9 k-mesh, 16×16×16 k-mesh for the density of states, spin-polarised): 32 s on 16 vCPUs (AMD EPYC)."]}}